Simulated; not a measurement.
{"formula": "Rb3Cd2MnF9", "space_group": "P-3m1", "property": "effective masses", "method": {"name": "r²SCAN+U without spin–orbit coupling or phonons, as the bare bands' conductivity masses, averaged over each edge's carriers at 300 K", "program": "The DFT code and BoltzTraP2 26.3.1", "known_error": "We have no test on magnets, whose masses depend strongly on the functional and the U."}, "notes": ["A carrier's mass is the harmonic mean over directions.", "The distance to the next band is the least at one k-point, among the states within 0.1 eV of the edge.", "The masses are averaged over magnetic domains.", "The moments are held in their order, which a real crystal may have lost at 300 K. Another order, even of nearly the same energy, can halve or double a heavy mass.", "These masses can depend strongly on the U, and with the same U two codes differed by a quarter in one of our tests. Real carriers in such a crystal may hop as small polarons, which are left out.", "The remaining notes are on the crystal's structure and ground state.", "In our tests on five chlorides and bromides, the gap in r²SCAN with a U was up to 1.5 eV too narrow. We have tested no fluoride, whose gap may be several eV too narrow.", "r²SCAN+U can choose the wrong magnetic order, or give one to a crystal that really has none."], "structure": {"cell": {"a": 6.157, "c": 7.546}, "sites": [["Rb", "1a", 0, 0, 0], ["Rb", "2d", "1/3", "2/3", 0.3322], ["Cd", "2d", "1/3", "2/3", 0.8262], ["Mn", "1b", 0, 0, 0.5], ["F", "3e", 0.5, 0, 0], ["F", "6i", 0.1619, 0.8381, 0.6602]], "relaxed_in": "r²SCAN+U (U = 1.7 eV on Mn)", "starting_structure": "a calculated one from the Alexandria database"}, "values": {"electron_mass_mₑ": 0.49, "electron_masses_by_direction_mₑ": {"in the ab plane": 0.49, "along c": 0.51}, "electron_density_of_states_mass_mₑ": 0.49, "effective_density_of_conduction_states_at_300_K_per_cm3": 8.6e+18, "distance_to_the_next_conduction_band_of_its_spin_eV": 1.73, "hole_mass_mₑ": 2.8, "hole_masses_by_direction_mₑ": {"in the ab plane": 2.3, "along c": 4.7}, "hole_density_of_states_mass_mₑ": 4.2, "effective_density_of_valence_states_at_300_K_per_cm3": 2.2e+20, "distance_to_the_next_valence_band_of_its_spin_eV": 0.09}, "ground_state": {"method": "r²SCAN+U", "program": "dft", "energy_above_hull_meV_per_atom": 0, "magnetic_order": "antiferromagnetic"}, "notes_on_the_results": {"notes": ["The magnetic cell is twice as large as the crystal's primitive cell. That folds the bands, so the next band can be the same one, brought from another wavevector."]}, "run_times": {"this_property": ["r²SCAN+U single point with band energies, 5 runs (30 atoms, 72 k-points, spin-polarised): from 50 s (bands at 36 k-points) to 3.0 min (bands at 320 k-points) on 16 vCPUs (Intel Xeon), summing to 9.3 min.", "BoltzTraP2, band interpolation and Boltzmann transport (30 atoms, 6 bands, 469 irreducible k-points): 3 s on 4 vCPUs (AMD EPYC).", "Together these used 2.5 vCPU-hours."]}}